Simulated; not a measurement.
{"kind": "the pinning of a ferroelectric domain wall by a point defect", "material": "ZnO", "phase": "wurtzite (P6₃mc), whose non-polar parent has flat hexagonal layers. That phase is assumed, and needn't be the stable one, nor switch in practice", "condition": "on its own relaxed lattice", "wall": "180° wall on (21-30), an IDB* with a kink every 2½ cells, whose step moves those kinks", "defect": "S in place of O, neutral", "site": "at (0.667, 0.333, 0) of the non-polar parent's cell", "method": "Plane-wave PAW DFT at 0 K, with no applied field and no zero-point energy, in our DFT code, whose builds are named with the runs below. The main method is r²SCAN+rVV10, on whose forces the structures were relaxed. The periodic cell has 216 sites and two walls, and is 29 Å long. Its vectors are held at the clean cell's, midway through a step. The defect repeats every 8.5 Å along the wall, one to 89 Å², and every energy is for that area. One wall was put at 8 places, 1.1 Å apart. At each, the defect began on its own site, wherever the switching had carried that, and its diffusion wasn't searched. Deep in a domain the defect lies 8.8 Å or more from either wall. Each time DFT relaxed it, the learned potential PET-MAD then relaxed 11 shaken copies, and DFT tried the lowest other forms that it found, and those from the wall's other places, if any. A wall's stated distance leaves out any slide or lean of under a fifth of a step. At its lowest place, the host's moves and any empty site count from a clean cell whose wall lies only about there, which can shift them by 0.1 Å or more. A climbing elastic band joins each place to the next. It began on the clean wall's path, and on another too where PET-MAD found a lower one from other orders of the moving rows. The values in r²SCAN, PBEsol, LDA and HSE06 are single points on the main method's structures, stretched to each one's own lattice, which tend to agree better than separate relaxations would. Our DFT code's energies are on a shifted 2×2×1 k-mesh, at a cutoff of 540 eV (510 in HSE06). Its search for lower electronic states was on for each of those points, which were closed shells, without spin.", "numerical_checks": "For 55 cases in AlN, GaN and ZnO, a cell of 1.5 or 2 times the area, with longer columns, changed 54 bindings by 0.012 eV on average (7% of their mean size, and 0.15 eV at most, though some under 0.04 eV rose by half or more), and one by 0.22 eV, or 46% (GaN's N vacancy with a charge of +3, which took another form in the wider cell). But the barrier through the defect, less the clean wall's, fell in 46 of the 47 that have one, on average by about 100% of its mean size, and in nine enough to change its sign. For three defects in PbTiO₃, at 2.25 times the area, those two changes were 27% and 87%. For six at HfO₂'s Pbca wall, at twice the area, they were 7% and 104%, and for a charged vacancy the second changed sign. At another of HfO₂'s (010) walls three bindings fell by 8 to 38%, most for a charged vacancy that had held the wall partway through a step. So barriers, and such bindings, hold only for the cell that is named. Other walls of fluorites, and the niobates, hadn't been compared so. In 16 cases VASP's bindings on the same structures differed by 4% on average. Three times as many shaken copies changed none of 15 defects in AlN, HfO₂ and PbTiO₃ by over 1 meV, but shakes can miss a lower form altogether. Only fluorites can have had such starts, and the method says if they did. ", "series": ["The 180° wall on (21-30), an IDB* with a kink every 2½ cells, whose step moves those kinks, in ZnO, on its own relaxed lattice, with a defect at (0.667, 0.333, 0) of the non-polar parent's cell, in a supercell of 216 sites, changing the defect"], "lab_check": "No measured barrier or binding energy was found, nor any directly measured wall energy, so those are unchecked. The main method met five of six marks on walls' structure and gap, which were set beforehand. At GaN's (10-10) wall one domain's Ga layers lie 7.5 pm along c from the other's N layers, against a measured 8 ± 1 (7% less), and the wall expands by 4.7 pm, against 0 ± 4, which is the miss (1.7% of the planes' spacing; Labat et al., doi:10.1021/acsnano.5b03857). That plane is lower than (11-20), as is seen. The gap there is unchanged within 0.4%, where luminescence suggests a fall of 0.55% (arXiv:1607.04036). That met its mark only barely, so small changes of a gap shouldn't be trusted. In GaN with 31% Sc, the steps between facing columns are 2% larger for the metals, and 15% smaller for N, than those imaged in a film that its authors modelled at that share (arXiv:2312.08645).", "frame": "The wall lies in the xy plane, with the domain A above it and B below, and a step moves it upwards, so that B grows. From the non-polar parent, A's cations are shifted against its anions towards +x, and B's towards −x, and at a 90° wall both towards +z as well. A row is a line of atoms along x.", "meanings": "The binding energy is how far the lowest of the wall's places lies below the defect deep in the domain that it prefers. It's about zero or negative for a defect that repels the wall. The highest climb is the largest rise from any place to a later one as the wall passes, where steps beyond those calculated are taken to have the clean barrier.", "binding_energy_eV": {"r²SCAN+rVV10": 0.017, "r²SCAN": 0.016, "PBEsol": 0.013, "LDA": 0.015, "HSE06": 0.016}, "energy_deep_in_B_less_that_deep_in_A_eV": {"r²SCAN+rVV10": 0.0, "r²SCAN": 0.0, "PBEsol": -0.001, "LDA": 0.0, "HSE06": -0.001}, "clean_wall's_barrier_eV": {"r²SCAN+rVV10": 0.491, "r²SCAN": 0.486, "PBEsol": 0.482, "LDA": 0.524, "HSE06": 0.486}, "barrier_of_the_step_through_the_defect_upwards_and_downwards_eV": {"r²SCAN+rVV10": [0.387, 0.382], "r²SCAN": [0.393, 0.389], "PBEsol": [0.39, 0.386], "LDA": [0.417, 0.412], "HSE06": [0.407, 0.4]}, "highest_climb_to_pass_the_defect_upwards_and_downwards_eV": {"r²SCAN+rVV10": [0.519, 0.537], "r²SCAN": [0.524, 0.54], "PBEsol": [0.525, 0.539], "LDA": [0.558, 0.573], "HSE06": [0.546, 0.562]}, "agreement": "Every method puts the defect's binding energy to the wall within 0.02 of zero. The methods agree on the sign of the barrier of the step through the defect, as the mean of its two directions, less the clean wall's, and span 25% of the largest value. The methods agree on the sign of the highest climb to pass the defect, in the harder direction, less the clean wall's barrier, and span 41% of the largest value.", "as_the_wall_passes": {"states": ["defect deep in A", "wall 3.9 Å below the defect", "top of band 1", "wall 2.8 Å below the defect", "top of band 2", "wall 1.8 Å below the defect", "top of band 3", "wall 0.7 Å below the defect", "top of band 4", "wall 0.4 Å above the defect", "top of band 5", "wall 1.4 Å above the defect", "top of band 6", "wall 2.5 Å above the defect", "top of band 7", "wall 3.5 Å above the defect", "defect deep in B"], "energies_eV": {"r²SCAN+rVV10": [0.0, 0.0, 0.504, 0.028, 0.519, 0.016, 0.501, 0.047, 0.433, 0.051, 0.514, 0.038, 0.493, 0.014, 0.485, -0.017, 0.0], "r²SCAN": [0.0, 0.0, 0.501, 0.027, 0.515, 0.019, 0.502, 0.063, 0.457, 0.068, 0.524, 0.053, 0.493, 0.014, 0.478, -0.016, 0.0], "PBEsol": [0.0, 0.0, 0.497, 0.027, 0.511, 0.022, 0.498, 0.07, 0.46, 0.074, 0.525, 0.058, 0.486, 0.015, 0.475, -0.014, -0.001], "LDA": [0.0, 0.0, 0.536, 0.027, 0.552, 0.019, 0.529, 0.062, 0.479, 0.066, 0.558, 0.051, 0.517, 0.014, 0.517, -0.015, 0.0], "HSE06": [0.0, -0.001, 0.509, 0.034, 0.524, 0.032, 0.525, 0.088, 0.494, 0.094, 0.545, 0.074, 0.515, 0.022, 0.477, -0.016, -0.001]}}, "in_r²SCAN+rVV10": {"clean_wall_energy_mJ_per_m2": 209, "single_domain": {"lattice_Å": {"a": 3.226, "c": 5.195}, "change_of_polarisation_as_the_wall_passes_by_Berry_phases_µC_per_cm2": 170.3}, "deep_in_A": {"S in place of O": {"distances_to_the_nearest_counter_ions_Å": [2.24, 2.24, 2.24, 2.25, 3.17], "Bader_charge": -1.0}, "furthest_move_of_a_host_atom": "Zn, by 0.29 Å"}, "deep_in_B": {"S in place of O": {"distances_to_the_nearest_counter_ions_Å": [2.24, 2.24, 2.24, 2.25, 3.17], "Bader_charge": -1.0}, "furthest_move_of_a_host_atom": "Zn, by 0.30 Å"}, "at_the_lowest_of_the_wall's_places": {"S in place of O": {"distances_to_the_nearest_counter_ions_Å": [2.24, 2.24, 2.25, 2.25, 3.16], "Bader_charge": -1.0}, "furthest_move_of_a_host_atom": "Zn, by 0.30 Å"}}, "from_the_last_filled_level_to_the_first_empty_one_on_the_k-mesh_deep_in_A_deep_in_B_and_at_the_lowest_place_eV": {"r²SCAN+rVV10": [2.11, 2.11, 2.1], "HSE06": [3.31, 3.31, 3.28], "with_the_walls_and_no_defect": {"r²SCAN+rVV10": 2.1, "HSE06": 3.34}}, "structure_in_r²SCAN+rVV10": {"about": "The atoms within 3.9 Å of the defect at the lowest of the wall's places, in Å from it.", "atoms": ["S 0.000 0.000 0.000", "Zn -0.727 1.357 -1.624", "Zn -0.720 -2.078 -0.424", "Zn -0.733 0.669 2.021", "Zn 2.252 -0.009 -0.020", "Zn -3.165 -0.011 -0.028", "O -0.031 2.461 2.173", "O -2.684 0.609 1.792", "O 2.691 0.614 1.791", "O -2.678 -1.891 -0.394", "O 2.688 1.240 -1.466", "O -0.003 -2.469 -2.199", "O 2.691 -1.884 -0.383", "O -2.683 1.244 -1.479", "O -0.011 3.109 -1.132", "O -0.002 -3.142 1.051", "O -0.025 -0.629 3.259", "O -0.005 0.650 -3.292", "Zn -0.609 3.563 0.688", "Zn -0.560 -2.424 2.773", "Zn 1.999 2.408 2.084", "Zn 1.964 3.029 -1.102", "Zn 1.970 -3.056 1.022", "Zn 2.006 -0.605 3.147", "Zn 1.971 -2.435 -2.123", "Zn 1.970 0.630 -3.189", "Zn -0.616 -1.196 -3.559"]}, "run_times": ["r²SCAN+rVV10 relaxation of the unit cell in our DFT code, with starts or steps proposed by the learned potential PET-MAD, and its Berry phases (4 atoms): 22 s on 8 vCPUs (AMD EPYC).", "r²SCAN+rVV10 relaxations and elastic bands of a clean wall in our DFT code, with starts or steps proposed by the learned potential PET-MAD (108 atoms): 1,025 s on 8 vCPUs (AMD EPYC).", "r²SCAN+rVV10 single points in our DFT code, with a search for lower electronic states (108 atoms): 145 s on 8 vCPUs (AMD EPYC).", "r²SCAN+rVV10 relaxations and elastic bands of the clean wall in the defect's cell, in our DFT code, with starts or steps proposed by the learned potential PET-MAD (216 atoms): 2,469 s on 32 vCPUs (AMD EPYC).", "r²SCAN+rVV10 relaxations of the defect with the wall at one place, in our DFT code, with starts or steps proposed by the learned potential PET-MAD, 10 runs (216 atoms): 139 to 319 s each on 16 vCPUs (AMD EPYC, Intel Xeon).", "r²SCAN+rVV10 relaxations in our DFT code, where the defect's forms at the wall's places differed, from each other's (216 atoms): 622 s on 16 vCPUs (Intel Xeon).", "r²SCAN+rVV10 elastic bands of one step of the wall, in our DFT code, with starts or steps proposed by the learned potential PET-MAD, 7 runs (216 atoms): 1,020 to 3,988 s each on 16 vCPUs (AMD EPYC, Intel Xeon).", "r²SCAN+rVV10 single points in our DFT code, with a search for lower electronic states, 2 runs (216 atoms): 410 to 3,755 s each on 16 vCPUs (AMD EPYC, Intel Xeon).", "r²SCAN relaxation of the unit cell in our DFT code, with starts or steps proposed by the learned potential PET-MAD, and its Berry phases (4 atoms): 23 s on 8 vCPUs (AMD EPYC).", "r²SCAN single points in our DFT code, with a search for lower electronic states, 2 runs (216 atoms): 437 to 1,037 s each on 16 vCPUs (AMD EPYC).", "PBEsol relaxation of the unit cell in our DFT code, with starts or steps proposed by the learned potential PET-MAD, and its Berry phases (4 atoms): 19 s on 8 vCPUs (AMD EPYC).", "PBEsol single points in our DFT code, with a search for lower electronic states, 2 runs (216 atoms): 432 to 685 s each on 16 vCPUs (AMD EPYC, Intel Xeon).", "LDA relaxation of the unit cell in our DFT code, with starts or steps proposed by the learned potential PET-MAD, and its Berry phases (4 atoms): 22 s on 8 vCPUs (AMD EPYC).", "LDA single points in our DFT code, with a search for lower electronic states, 2 runs (216 atoms): 385 to 1,320 s each on 16 vCPUs (AMD EPYC, Intel Xeon).", "HSE06 relaxation of the unit cell in our DFT code, with starts or steps proposed by the learned potential PET-MAD (4 atoms): 25 s on 8 vCPUs (AMD EPYC).", "HSE06 single points in our DFT code, with a search for lower electronic states (216 atoms): 5,694 s on 32 vCPUs (AMD EPYC).", "HSE06 single points in our DFT code, with a search for lower electronic states (216 atoms): 387 s on one H100."]}